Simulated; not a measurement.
{"formula": "KCuF3", "space_group": "I4/mcm", "property": "the electronic and static permittivities, Born charges and optical vibrations at Γ", "method": {"name": "the dielectric response, starting from the crystal as relaxed in HSE06", "program": "our DFT code", "run_in": "HSE06", "as_run": ["Our DFT code calculated the response to a field and the vibrations at Γ by perturbation theory in HSE06, for the relaxed crystal, in its magnetic order. The force constants come from a coarser k-mesh than usual, on which soft polar vibrations come out too soft."], "by_quantity": ["birefringence: HSE06, of the electrons alone, at long wavelengths; in size", "refractive index: HSE06, of the electrons alone, at long wavelengths"], "in_general": "Perturbation theory gives the electronic permittivity and, except in most magnets, the Born charges. Where it can't take the ground state's functional, another stands in. Harmonic vibrations give the ions' part. Against measurements, r²SCAN's electronic permittivity was typically 5% off (HSE06's 2%), at worst 31% high or 66% low, and the top frequency 3%. Across 120 crystals, r²SCAN's static permittivity was typically 4% off below 20, and 21% above. Our DFT code gives the electrons' response and force constants. A repeat uses VASP. Our own scripts take slopes where runs give only forces or Berry phases, impose symmetry and sum rules, find the modes, and apply Gonze and Lee's formulas."}, "notes": ["Our DFT code calculated the response to a field and the vibrations at Γ by perturbation theory in HSE06, for the relaxed crystal, in its magnetic order. The force constants come from a coarser k-mesh than usual, on which soft polar vibrations come out too soft."], "structure": {"cell": {"a": 5.943, "c": 7.841}, "sites": [["K", "4a", 0, 0, 0.25], ["Cu", "4d", 0, 0.5, 0], ["F", "4b", 0, 0.5, 0.25], ["F", "8h", 0.2237, 0.7237, 0]], "relaxed_in": "HSE06", "starting_structure": "a measured one from the Crystallography Open Database"}, "values": {"electronic_permittivity": 2.29, "static_permittivity": 8.1, "refractive_index": 1.515, "birefringence": 0.031, "lowest_optical_vibration_at_Γ_in_cm⁻¹": 21, "highest_vibration_at_Γ_without_the_longitudinal_shift_in_cm⁻¹": 542, "highest_vibration_at_Γ_with_the_longitudinal_shift_in_cm⁻¹": 546}, "notes_on_the_results": {"notes": ["Electronic permittivity ε∞, with the ions held: 2.26 in the plane of a and b and 2.36 along c, with a mean of 2.29. Well below the gap and above the vibrations, the mean gives a refractive index of 1.515, and the birefringence is 0.031, with the higher index for a field along c.", "Born charges in e, as means over directions: K +1.19, Cu +2.17 (principal values +1.89, +2.27 and +2.34), F1 −1.11 (principal values −1.83, −0.75 and −0.75), F2 −1.12 (principal values −1.67, −0.86 and −0.84).", "Static permittivity, with the ions free and the cell held: 8.56 in the plane of a and b and 7.24 along c, with a mean of 8.12. Of the 5.83 that the ions add to the mean, 2.59 comes from the vibration at 110 cm⁻¹ (kinetic energy 72% K and 19% F), 0.87 from that at 114 cm⁻¹ (76% K, 13% Cu and 12% F) and 0.85 from that at 180 cm⁻¹ (54% F and 46% Cu). The polar vibrations' mean frequency, weighted by what each adds and taken over inverse squares, is 132 cm⁻¹.", "Optical vibrations at Γ, without the longitudinal shift, run from 21 to 542 cm⁻¹, and number 27. The lowest one's kinetic energy is 98% F, and the highest one's 100% F. With the field that a long polar wave brings, the highest frequency in any direction is 546 cm⁻¹, and that vibration's kinetic energy is 68% F and 31% Cu."]}, "run_times": {"this_calculation": ["Our DFT code, HSE06 DFPT Γ-point phonons with their ground state (20 atoms, 3×3×3 k-mesh, spin-polarised): 23 min on 32 vCPUs (Intel Xeon).", "Our DFT code, HSE06 single point (20 atoms, 3×3×3 k-mesh, spin-polarised): 21 s on 16 vCPUs (AMD EPYC).", "Our DFT code, HSE06 DFPT permittivity and Born charges with their ground state (20 atoms, 3×3×3 k-mesh, spin-polarised): 4.0 min on 32 vCPUs (AMD EPYC).", "Together these used 15 vCPU-hours."]}}